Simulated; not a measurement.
{"material": "Nb", "structure_type": "bcc", "space_group": "Im-3m (229)", "method": "Plane-wave PAW DFT, on a perfect, fully ordered crystal. r²SCAN, PBEsol and RPBE each relaxed it at 0 K within its space group, and searched its primitive cell for a lower electronic or magnetic state. Each keeps its own lattice. The main method is r²SCAN, whose lattice and moments any further method takes, with no such search. Spin–orbit coupling is left out unless it's named. Each film or square line is a flawless single crystal at 295 K, with the bulk's bands, and with walls that are assumed to scatter every electron diffusely. Grain boundaries, liners, surface states and confinement are left out, so the narrowest widths only show that model's limit. It's solved in the relaxation-time approximation, in which each state takes the transport time of the nearest patch of the Fermi surface in the bulk's full Boltzmann solution for scattering by phonons. A mean is over 192 evenly spread orientations, as for long grains in series.", "lab_check": "This model passed its lab check on elemental metals' films. With diffuse faces the main method differed from 16 measured rises in resistivity of thin single-crystal films, of 6 elemental metals and nearly all from one laboratory, by 39% on average (12 too low), where our limit for passing is 50%, and gave about half of the one magnet's. It differed from 12 less certain values by a factor of 1.5 on average. An earlier study of this model missed a stricter limit on more films. Lines are unchecked. No compound has a firm check.", "conventional_cell_by_method": {"r²SCAN": {"a_A": 3.3034}, "PBEsol": {"a_A": 3.272}, "RPBE": {"a_A": 3.3295}}, "primitive_cell_in_r²SCAN": {"vectors_A": [[-1.6517, 1.6517, 1.6517], [1.6517, -1.6517, 1.6517], [1.6517, 1.6517, -1.6517]], "fractional_sites": [["Nb", 0.0, 0.0, 0.0]]}, "doubts": ["Some of these results are doubtful; see the notes after them."], "largest_difference_from_a_fuller_solution_on_the_Cartesian_axes_at_5_to_20_nm_percent": {"r²SCAN": 0.4, "PBEsol": 0.3, "RPBE": 0.3, "r²SCAN with spin–orbit coupling": 0.4}, "widths_nm": [2, 3, 4, 5, 7, 10, 15, 20, 30, 50], "mean_resistivity_uohm_cm": {"r²SCAN": {"bulk": 19.6, "film": [29.7, 26.3, 24.6, 23.5, 22.3, 21.4, 20.8, 20.5, 20.2, 19.9], "line": [39.6, 32.8, 29.4, 27.3, 25.0, 23.3, 22.0, 21.4, 20.8, 20.3]}, "PBEsol": {"bulk": 15.8, "film": [25.5, 22.3, 20.6, 19.6, 18.5, 17.6, 17.0, 16.7, 16.4, 16.1], "line": [35.1, 28.6, 25.3, 23.3, 21.1, 19.4, 18.1, 17.5, 16.9, 16.5]}, "RPBE": {"bulk": 17.6, "film": [27.8, 24.4, 22.7, 21.6, 20.4, 19.5, 18.9, 18.5, 18.2, 18.0], "line": [37.8, 31.0, 27.5, 25.5, 23.1, 21.4, 20.1, 19.4, 18.8, 18.3]}, "r²SCAN with spin–orbit coupling": {"bulk": 19.5, "film": [29.6, 26.3, 24.5, 23.5, 22.3, 21.4, 20.7, 20.4, 20.1, 19.9], "line": [39.5, 32.7, 29.3, 27.3, 24.9, 23.2, 21.9, 21.3, 20.7, 20.2]}}, "least_and_most_of_the_orientations_tried_in_r²SCAN_uohm_cm": {"film": {"5 nm": [22.7, 24.2], "10 nm": [21.1, 21.8], "20 nm": [20.3, 20.6]}, "line": {"5 nm": [26.4, 28.6], "10 nm": [22.9, 23.9], "20 nm": [21.2, 21.6]}}, "by_top_face_in_r²SCAN_uohm_cm": {"(001), with the current along [100]": {"film": {"5 nm": 24.2, "10 nm": 21.8, "20 nm": 20.6}, "line": {"5 nm": 28.6, "10 nm": 23.9, "20 nm": 21.6}}, "(001), with the current at right angles to [100]": {"film": {"5 nm": 24.2, "10 nm": 21.8, "20 nm": 20.6}, "line": {"5 nm": 28.6, "10 nm": 23.9, "20 nm": 21.6}}, "(110), with the current along [1-11]": {"film": {"5 nm": 23.0, "10 nm": 21.2, "20 nm": 20.4}, "line": {"5 nm": 26.4, "10 nm": 22.9, "20 nm": 21.2}}, "(110), with the current at right angles to [1-11]": {"film": {"5 nm": 23.5, "10 nm": 21.5, "20 nm": 20.5}, "line": {"5 nm": 27.1, "10 nm": 23.2, "20 nm": 21.3}}, "(111), with the current along [10-1]": {"film": {"5 nm": 23.2, "10 nm": 21.3, "20 nm": 20.4}, "line": {"5 nm": 27.2, "10 nm": 23.2, "20 nm": 21.3}}, "(111), with the current at right angles to [10-1]": {"film": {"5 nm": 23.2, "10 nm": 21.3, "20 nm": 20.4}, "line": {"5 nm": 27.1, "10 nm": 23.2, "20 nm": 21.3}}}, "mean_resistivity_of_a_10_nm_line": {"range_across_methods_as_percent_of_their_mean": 18.0, "over_copper's_in_the_same_functional": {"r²SCAN": 2.87, "PBEsol": 2.42, "RPBE": 2.46, "r²SCAN with spin–orbit coupling": 2.86}}, "mean_resistivity_of_a_5_nm_line": {"range_across_methods_as_percent_of_their_mean": 15.0, "over_copper's_in_the_same_functional": {"r²SCAN": 1.88, "PBEsol": 1.63, "RPBE": 1.65, "r²SCAN with spin–orbit coupling": 1.88}}, "notes_on_the_results": {"doubts": ["In r²SCAN, RPBE and r²SCAN with spin–orbit coupling the program warned that its phonons hadn't converged with their meshes."]}, "run_times": ["r²SCAN relaxation of the crystal, with a search for lower electronic states, in the DFT code (1 atoms): 15 s on 16 vCPUs (AMD EPYC).", "PBEsol relaxation of the crystal, with a search for lower electronic states, in the DFT code (1 atoms): 13 s on 32 vCPUs (AMD EPYC).", "RPBE relaxation of the crystal, with a search for lower electronic states, in the DFT code (1 atoms): 9 s on 32 vCPUs (AMD EPYC).", "r²SCAN phonons and phonon-limited resistivity, in the DFT code (1 atoms): 102 s on 32 vCPUs (AMD EPYC).", "PBEsol phonons and phonon-limited resistivity, in the DFT code (1 atoms): 79 s on 32 vCPUs (AMD EPYC).", "RPBE phonons and phonon-limited resistivity, in the DFT code (1 atoms): 89 s on 32 vCPUs (AMD EPYC).", "r²SCAN with spin–orbit coupling phonons and phonon-limited resistivity, in the DFT code (1 atoms): 203 s on 32 vCPUs (AMD EPYC)."]}